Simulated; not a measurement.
{"formula": "Cu2CdGeTe4", "space_group": "I-42m", "property": "refractive index and optical absorption", "method": {"name": "r²SCAN+rVV10 by independent particles, moved to HSE06's gap, without excitons, local fields, phonons or spin–orbit coupling", "program": "dft", "known_error": "In our tests on 54 crystals with direct gaps over 1.2 eV, it missed the refractive index measured below the gap by 3% on average, while Abbe numbers were about a quarter too high, and absorption near the edge was often only half the measured."}, "notes": ["The onsets share the error of HSE06's gap. In our tests on 80 compounds of Cu or Ag, HSE06 missed the measured gap by 0.35 eV on average, and was usually too narrow.", "The remaining notes are on the crystal's structure and ground state.", "r²SCAN+rVV10 puts Cu's and Ag's filled d levels too high, so such a compound's gap is typically 0.6 to 1.1 eV too narrow, and can close.", "With spin–orbit coupling a gap in r²SCAN+rVV10 is usually too narrow, so it needn't be nearer the real one than the gap without."], "caution": "Some of these results are doubtful; see the notes after them.", "structure": {"cell": {"a": 6.151, "c": 11.918}, "sites": [["Cu", "4d", 0, 0.5, 0.25], ["Cd", "2a", 0, 0, 0], ["Ge", "2b", 0, 0, 0.5], ["Te", "8i", 0.2359, 0.2359, 0.3622]], "relaxed_in": "r²SCAN+rVV10", "starting_structure": "a calculated one from the Materials Project"}, "values": {"refractive_index_at_long_wavelengths": 3.53, "electronic_permittivity": 12.4, "refractive_index_at_589_nm": 2.96, "refractive_index_at_589_nm_by_polarisation": {"across c": 3.04, "along c": 2.85}, "birefringence_at_long_wavelengths": 0.204, "birefringence_at_589_nm": 0.187, "abbe_number": null, "onset_of_direct_absorption_at_1_per_μm_eV": 0.76, "onset_above_band_gap_eV": 0.08, "onset_of_direct_absorption_at_10_per_μm_eV": 1.49, "direct_absorption_at_589_nm_per_μm": 31, "efficiency_of_an_ideal_solar_cell_0.5_μm_thick_by_direct_absorption_percent": 21.1}, "ground_state": {"method": "r²SCAN+rVV10", "program": "dft", "energy_above_hull_meV_per_atom": 13, "magnetic_order": "none"}, "notes_on_the_results": {"notes": ["Every transition is moved up by 0.54 eV, which makes the least direct gap 0.74 eV, as in HSE06. The band gap in HSE06 is 0.68 eV, and without phonons nothing is absorbed between the two.", "The transition across r²SCAN+rVV10's least direct gap, at Γ, is allowed: its Kane energy 2|p|²/m is 6.3 eV, as a mean over polarisations (5.8 across c and 7.4 along c). That is summed over the 3 transitions within about 0.03 eV of the lowest.", "Up to 8 eV, the mean ε₂, smoothed, has peaks of 12 at 1.8 eV, 12 at 4.6 eV and 8.7 at 6.5 eV.", "Light of 589 nm lies above the direct gap, so the index there is the real part of a complex one, which we haven't tested and which can change fast with the wavelength. The mean index doesn't rise from 656 nm to 486, where it is 3.44 and 3.00, so it has no Abbe number.", "Sunlight (AM1.5G) offers 61.0 mA/cm² above the band gap of 0.68 eV, of which a film 500 nm thick on a mirror, with no reflection at its front, absorbs 56.5. With only the radiative loss of a perfect absorber with that gap, a film's efficiency would be 21.1%. That is as uncertain as the absorption near the edge.", "The shift exceeds the gap that it corrects, so the strength of the absorption near the edge is uncertain.", "Spin–orbit coupling, which is left out, narrows the least direct gap by 0.25 eV, and may move the onsets by as much. A solar cell's efficiency could be far from this one."]}, "run_times": {"this_property": ["HSE06 single point with band energies, 2 runs (8 atoms, 75 k-points): 34 s (bands at 1 k-point) and 46 s (bands at 3 k-points) on 16 vCPUs (AMD EPYC).", "HSE06 single point (8 atoms, 75 k-points): 26 s on 16 vCPUs (AMD EPYC).", "r²SCAN+rVV10 single point with independent-particle optics, 2 runs (8 atoms, 147 k-points): 30 s (1 k-point for the optics, 11 empty bands) and 2.5 min (41 empty bands) on 4 vCPUs (AMD EPYC).", "Together these used 40 vCPU-minutes."]}}